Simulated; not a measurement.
{"material": "amorphous SiO₂/largely crystalline HfO₂ with an oxide layer of 50% Al and 50% Na", "family": "dipole layers between amorphous silica and largely crystalline hafnia", "design": {"dopant": "Na", "codopant": "Al", "share": 50}, "added_cations_1e14_per_cm2": {"Al": 3.63, "Na": 3.63}, "method": "Learned potentials made this structure. NEP89 quenched the two films, and PET-MAD relaxed them, and then, with every mass set to 25 u, melted the middle of the stack at 5000 K, held it at 3200 K for 4.5 ps, cooled it to 1400 K in 9 ps and then to 100 K, and relaxed it. r²SCAN at 500 eV (PAW, Γ point, dipole correction) then relaxed it for up to 12 steps, towards 0.12 eV/Å. Atoms tagged 0 stayed where the potentials put them, and those tagged 2 moved as one body. The undoped stacks' and crystalline oxides' values were calculated beforehand in the DFT code, with the same PAW files. A threshold shift is the vacuum step of a blank, which is the same stack with a layer of HfO₂, less this stack's.", "check_against_measurements": "This method missed its check: for six elements, differences between mean shifts were 0.32 V off, where 0.25 was allowed and predicting no change gives 0.44. That supports a large change's direction, and not its size. The other quantities are unchecked. Measured with Al alone, in other stacks: +40 mV for each 10¹⁴/cm² (Suarez-Segovia et al., IEEE Electron Device Letters), and +0.12 V for 0.56 nm of its oxide (Zheng et al., IEEE Transactions on Electron Devices, 2022). No measured shift was compared for Na.", "limits": "There is no silicon channel, gate metal or fixed charge, and the layer was put at the interface by hand. The potentials have no explicit long-range electrostatics. PET-MAD's energies favour large dipoles more than r²SCAN's do, so it probably exaggerates differences between layers. The slab's free faces can set its gap. The melt's height is fixed by an assumed volume for each oxide, which the added thickness mostly repeats.", "note": "This is one small glass. Its step scatters from glass to glass by 0.6 to 1.2 V, depending on the layer, so only the mean of many is a prediction. A state's shares are as the DFT code divides it among the atoms, and another division would give other shares.", "zero_of_the_shifts": "The blank only adds HfO₂ to HfO₂, which should shift nothing, yet its vacuum step lies 0.26 ± 0.05 V from that of the stack with no layer, for an unknown cause. So the zero of these shifts is unsure by about that much, and those from the blank were mostly more negative than the measured ones.", "threshold_shift_of_all_cells_V": {"mean": -0.811, "standard_error": 0.077, "cells": 125, "mean_from_the_stack_with_no_layer": -0.545}, "r2SCAN": {"vacuum_step_hafnia_less_silica_eV": -0.53, "slab_gap_eV": 3.902, "highest_filled_state_shares": {"O": 0.9, "Si": 0.0, "Hf": 0.06, "Al": 0.0, "Na": 0.03}, "lowest_empty_state_shares": {"O": 0.63, "Si": 0.18, "Hf": 0.06, "Al": 0.04, "Na": 0.1}, "threshold_shift_V": -0.476, "largest_force_left_eV_per_angstrom": 0.118, "dopants": {"Al": {"effective_coordination_number": 3.9, "oxygen_bond_angstrom": 1.766, "share_of_its_oxygens_on_Si": 0.42, "share_of_its_oxygens_on_Hf": 0.42}, "Na": {"effective_coordination_number": 2.97, "oxygen_bond_angstrom": 2.258, "share_of_its_oxygens_on_Si": 0.33, "share_of_its_oxygens_on_Hf": 0.67}}, "Si_O_Si_bridges": 45, "oxygens_on_one_Si": 6, "O_O_bonds": 0}, "structure_from_the_learned_potentials": {"cell_angstrom": [10.5, 10.5, 28.0], "elements": "O Si O Si O O O O O O Si O Si O O O O Si O Si O O O Si O O Si O O O O Si Si Si O O Si O Si O O O O O O O Si Si Si O Si O Si Si O Si O O O O Si O Si Si O O O O O O Si O O Hf O O Hf Hf Hf Hf O Hf O O Hf O Hf Hf Hf Hf O Hf O O O Hf O O Hf Hf O O O O O O O O O O O Hf Hf O O O O O Hf O Hf Hf O Hf Hf O O O Hf O O O O O O O Hf O O O O O O O O O Al Na Al O Na O Al O Na O Na O O Al", "tags": "0111001110100100101001000110011000001110001100011101000001111011111110112112122221121222211112211221122221221212112122212112111222211211111212111111111111111111", "positions_angstrom": [[3.092, 1.121, 7.461], [0.775, 8.658, 11.397], [5.272, 6.193, 9.792], [6.164, 10.462, 10.157], [2.183, 6.984, 5.67], [3.866, 6.94, 7.71], [1.805, 2.226, 9.452], [0.097, 7.816, 10.187], [2.83, 0.842, 11.492], [9.058, 6.115, 8.379], [3.065, 10.044, 10.516], [5.565, 9.463, 7.303], [1.804, 0.98, 8.426], [10.127, 5.341, 10.306], [3.583, 2.873, 5.647], [0.832, 9.074, 6.308], [9.304, 1.276, 9.799], [8.568, 6.41, 6.869], [2.064, 10.124, 9.244], [7.041, 9.083, 7.864], [3.903, 4.361, 7.944], [0.551, 8.181, 12.881], [1.005, 6.893, 7.981], [4.42, 4.039, 6.43], [9.868, 6.897, 5.979], [6.147, 7.55, 12.424], [7.129, 0.964, 12.872], [9.535, 0.22, 5.3], [8.294, 2.97, 7.93], [0.533, 2.156, 11.694], [4.59, 10.078, 10.022], [8.001, 0.454, 5.833], [0.483, 0.132, 6.035], [3.167, 1.306, 5.856], [6.786, 10.088, 5.095], [8.024, 4.979, 6.246], [2.964, 5.053, 11.554], [7.362, 5.672, 11.28], [8.757, 4.819, 11.08], [7.524, 7.674, 7.11], [7.779, 2.079, 5.654], [0.487, 0.898, 7.482], [6.971, 9.199, 9.471], [9.422, 4.616, 12.552], [7.997, 10.326, 7.362], [5.934, 3.531, 6.636], [3.774, 6.914, 6.066], [8.078, 2.255, 9.376], [2.03, 2.202, 11.062], [2.443, 8.758, 11.286], [7.532, 3.424, 6.578], [4.453, 5.567, 12.118], [3.947, 5.738, 8.817], [5.308, 9.598, 5.706], [4.627, 8.132, 5.354], [0.841, 7.464, 6.458], [4.285, 0.281, 5.288], [6.679, 1.384, 9.496], [6.446, 0.016, 11.724], [0.132, 10.143, 11.318], [9.878, 1.056, 11.306], [4.343, 5.45, 5.602], [10.407, 6.537, 9.205], [5.827, 6.296, 11.384], [8.164, 3.449, 10.463], [1.678, 5.394, 12.504], [2.96, 3.423, 11.529], [2.796, 5.598, 10.003], [8.687, 1.142, 12.368], [1.712, 0.873, 5.223], [0.331, 4.919, 13.396], [8.721, 8.567, 14.404], [3.78, 3.002, 20.898], [6.455, 8.125, 17.271], [8.064, 10.024, 16.96], [8.981, 8.249, 22.853], [1.417, 8.066, 17.399], [10.277, 2.998, 22.481], [2.366, 8.25, 21.38], [5.029, 2.998, 22.482], [6.501, 9.998, 21.091], [6.507, 1.262, 17.668], [5.456, 10.072, 17.251], [9.03, 6.497, 20.895], [9.095, 9.946, 18.801], [8.98, 1.251, 22.853], [10.277, 6.497, 22.481], [10.279, 9.997, 22.482], [7.614, 1.248, 21.377], [1.332, 4.745, 17.658], [2.63, 8.173, 19.224], [4.055, 2.991, 18.799], [5.293, 2.752, 17.122], [9.029, 9.997, 20.896], [3.732, 8.251, 22.856], [6.54, 4.737, 17.245], [2.498, 9.951, 17.374], [3.731, 4.755, 22.857], [2.365, 4.751, 21.381], [4.014, 6.468, 18.763], [0.099, 3.104, 16.959], [0.922, 4.748, 22.903], [3.731, 1.251, 22.855], [8.981, 4.75, 22.854], [1.252, 6.5, 21.092], [10.433, 6.058, 14.439], [9.031, 2.998, 20.894], [6.174, 8.247, 22.901], [10.413, 4.622, 19.056], [6.503, 2.998, 21.092], [7.818, 2.952, 17.279], [5.029, 9.997, 22.482], [1.576, 1.316, 17.472], [7.856, 8.277, 19.165], [6.173, 1.248, 22.904], [7.821, 6.479, 17.255], [1.252, 2.998, 21.094], [1.252, 10.0, 21.093], [7.616, 4.748, 21.377], [7.877, 1.207, 19.232], [2.364, 1.25, 21.381], [9.162, 6.44, 18.733], [10.394, 8.472, 18.66], [7.614, 8.249, 21.378], [4.009, 9.942, 18.788], [2.608, 4.779, 19.266], [5.142, 4.693, 18.878], [3.78, 9.999, 20.897], [5.028, 6.497, 22.481], [6.501, 6.498, 21.09], [3.781, 6.501, 20.897], [7.934, 4.734, 19.198], [6.172, 8.1, 15.293], [0.923, 8.248, 22.905], [6.256, 4.669, 15.372], [2.673, 1.264, 19.248], [9.212, 2.986, 18.69], [2.629, 3.086, 17.342], [9.249, 1.253, 15.073], [0.923, 1.248, 22.905], [0.131, 6.381, 17.314], [6.173, 4.747, 22.903], [5.129, 8.223, 18.918], [2.631, 6.394, 17.207], [10.347, 1.067, 18.518], [5.274, 6.481, 17.158], [10.317, 7.773, 14.402], [4.956, 2.924, 14.79], [0.105, 2.305, 15.271], [1.457, 1.226, 15.515], [7.849, 3.799, 14.124], [7.084, 10.31, 14.074], [8.513, 10.214, 15.215], [0.745, 8.619, 15.619], [4.889, 6.327, 14.818], [0.599, 3.571, 14.209], [1.825, 10.055, 14.129], [5.177, 1.236, 19.162], [6.435, 2.286, 13.3], [6.94, 8.465, 13.803]]}, "structure_after_r2SCAN": {"cell_angstrom": [10.5, 10.5, 28.0], "elements": "O Si O Si O O O O O O Si O Si O O O O Si O Si O O O Si O O Si O O O O Si Si Si O O Si O Si O O O O O O O Si Si Si O Si O Si Si O Si O O O O Si O Si Si O O O O O O Si O O Hf O O Hf Hf Hf Hf O Hf O O Hf O Hf Hf Hf Hf O Hf O O O Hf O O Hf Hf O O O O O O O O O O O Hf Hf O O O O O Hf O Hf Hf O Hf Hf O O O Hf O O O O O O O Hf O O O O O O O O O Al Na Al O Na O Al O Na O Na O O Al", "tags": "0111001110100100101001000110011000001110001100011101000001111011111110112112122221121222211112211221122221221212112122212112111222211211111212111111111111111111", "positions_angstrom": [[3.092, 1.121, 7.461], [0.837, 8.529, 11.401], [5.304, 6.126, 9.731], [6.134, 10.395, 10.117], [2.183, 6.984, 5.67], [3.866, 6.94, 7.71], [1.797, 2.206, 9.456], [0.11, 7.656, 10.247], [2.838, 0.735, 11.438], [9.058, 6.115, 8.379], [3.065, 9.964, 10.438], [5.565, 9.463, 7.303], [1.804, 0.98, 8.426], [10.169, 5.165, 10.205], [3.583, 2.873, 5.647], [0.832, 9.074, 6.308], [9.33, 1.132, 9.723], [8.568, 6.41, 6.869], [2.031, 10.092, 9.196], [7.041, 9.083, 7.864], [3.903, 4.361, 7.944], [0.743, 8.029, 12.895], [1.005, 6.893, 7.981], [4.42, 4.039, 6.43], [9.868, 6.897, 5.979], [6.184, 7.415, 12.288], [7.102, 0.724, 12.837], [9.535, 0.22, 5.3], [8.294, 2.97, 7.93], [0.509, 1.994, 11.658], [4.57, 10.029, 9.89], [8.001, 0.454, 5.833], [0.483, 0.132, 6.035], [3.167, 1.306, 5.856], [6.786, 10.088, 5.095], [8.024, 4.979, 6.246], [3.01, 4.923, 11.521], [7.413, 5.521, 11.186], [8.812, 4.666, 11.022], [7.524, 7.674, 7.11], [7.779, 2.079, 5.654], [0.487, 0.898, 7.482], [6.981, 9.144, 9.462], [9.486, 4.442, 12.481], [7.997, 10.326, 7.362], [5.934, 3.531, 6.636], [3.774, 6.914, 6.066], [8.11, 2.142, 9.337], [2.019, 2.092, 11.064], [2.488, 8.645, 11.177], [7.532, 3.424, 6.578], [4.522, 5.397, 12.043], [3.947, 5.738, 8.817], [5.308, 9.598, 5.706], [4.627, 8.132, 5.354], [0.841, 7.464, 6.458], [4.285, 0.281, 5.288], [6.69, 1.305, 9.466], [6.325, -0.131, 11.688], [0.122, 9.975, 11.307], [9.865, 0.885, 11.249], [4.343, 5.45, 5.602], [10.427, 6.447, 9.195], [5.882, 6.147, 11.302], [8.213, 3.28, 10.471], [1.727, 5.241, 12.474], [2.98, 3.297, 11.505], [2.814, 5.546, 10.003], [8.62, 0.948, 12.244], [1.712, 0.873, 5.223], [0.392, 4.699, 13.338], [8.764, 8.273, 14.184], [3.852, 2.5, 20.697], [6.54, 7.652, 17.129], [8.161, 9.607, 16.773], [9.053, 7.746, 22.651], [1.467, 7.585, 17.276], [10.35, 2.495, 22.279], [2.438, 7.747, 21.178], [5.102, 2.495, 22.281], [6.573, 9.495, 20.889], [6.58, 0.788, 17.483], [5.533, 9.601, 17.074], [9.102, 5.994, 20.693], [9.181, 9.464, 18.609], [9.053, 0.748, 22.651], [10.35, 5.994, 22.279], [10.351, 9.494, 22.28], [7.687, 0.745, 21.176], [1.407, 4.262, 17.476], [2.695, 7.693, 19.024], [4.126, 2.515, 18.609], [5.38, 2.292, 16.955], [9.102, 9.494, 20.694], [3.804, 7.748, 22.654], [6.613, 4.262, 17.088], [2.598, 9.47, 17.149], [3.803, 4.252, 22.655], [2.437, 4.248, 21.18], [4.081, 5.99, 18.566], [0.186, 2.632, 16.777], [0.994, 4.245, 22.701], [3.803, 0.748, 22.654], [9.053, 4.247, 22.652], [1.325, 5.997, 20.89], [10.488, 5.83, 14.371], [9.104, 2.496, 20.693], [6.246, 7.744, 22.699], [10.485, 4.126, 18.867], [6.575, 2.495, 20.89], [7.909, 2.461, 17.072], [5.101, 9.494, 22.28], [1.665, 0.828, 17.247], [7.914, 7.803, 18.95], [6.246, 0.745, 22.702], [7.912, 6.006, 17.064], [1.324, 2.496, 20.892], [1.324, 9.497, 20.891], [7.688, 4.245, 21.176], [7.96, 0.718, 19.035], [2.437, 0.747, 21.18], [9.236, 5.953, 18.546], [10.463, 7.963, 18.558], [7.687, 7.746, 21.176], [4.091, 9.474, 18.59], [2.68, 4.295, 19.067], [5.207, 4.221, 18.703], [3.852, 9.496, 20.696], [5.101, 5.994, 22.279], [6.574, 5.995, 20.889], [3.853, 5.998, 20.695], [8.004, 4.236, 18.987], [6.255, 7.7, 15.147], [0.995, 7.746, 22.703], [6.325, 4.258, 15.226], [2.742, 0.775, 19.028], [9.29, 2.491, 18.484], [2.715, 2.609, 17.146], [9.402, 0.884, 14.856], [0.995, 0.745, 22.703], [0.213, 5.909, 17.162], [6.246, 4.244, 22.701], [5.195, 7.751, 18.746], [2.702, 5.925, 16.997], [10.435, 0.558, 18.284], [5.363, 6.021, 16.995], [10.357, 7.528, 14.31], [4.869, 2.604, 14.721], [0.249, 1.938, 15.062], [1.626, 0.888, 15.271], [7.95, 3.424, 14.034], [7.127, 10.027, 13.992], [8.622, 9.884, 15.057], [0.649, 8.344, 15.623], [4.992, 5.929, 14.686], [0.674, 3.333, 14.116], [2.104, 9.528, 14.239], [5.257, 0.759, 18.978], [6.41, 2.019, 13.321], [6.988, 8.195, 13.69]]}, "run_times": ["melt and quench of 2 cells with the learned potential PET-MAD, 64 runs (160 atoms): 2,497 to 6,176 s each on 4 vCPUs (AMD EPYC, Intel Xeon).", "r²SCAN relaxation, 125 runs (160 atoms): 102 to 936 s each on 16 vCPUs (AMD EPYC, Intel Xeon).", "HSE06 single point, 4 runs (160 atoms): 386 to 855 s each on 16 vCPUs (AMD EPYC, Intel Xeon)."]}